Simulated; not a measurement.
{"formula": "Bi4Se3S3", "space_group": "Pmc2_1", "property": "point defect", "of": {"defect": "Se vacancy", "site": ["Se", "2a", 0, 0.0469, 0.7099]}, "method": {"name": "r²SCAN+rVV10 supercell at one k-point, searched from several starting structures in PBEsol, corrected for its size, and set against HSE06's band edges", "program": "VASP 6.6.1, with our DFT code for the band edges and the permittivity, and pydefect 0.10.1 for the correction", "known_error": "Seven anion vacancies' levels were 0.6 eV from measured ones on average; formation energies were 0.5 eV off for Schottky and Frenkel pairs, nearly all in halides, and a like calculation of neutral oxygen vacancies was 0.8 eV off."}, "notes": ["The remaining notes are on the crystal's structure and ground state.", "Without spin–orbit coupling, the gap in r²SCAN+rVV10 of a compound of Pb, Bi or Po can be far wider than the real one, as it is in PbTe and Bi₂Te₃.", "With spin–orbit coupling a gap in r²SCAN+rVV10 is usually too narrow, so it needn't be nearer the real one than the gap without."], "caution": "Some of these results are doubtful; see the notes after them.", "structure": {"cell": {"a": 4.062, "b": 11.312, "c": 11.572}, "sites": [["Bi", "2a", 0, 0.0877, 0], ["Bi", "2a", 0, 0.2911, 0.3265], ["Bi", "2b", 0.5, 0.2114, 0.6505], ["Bi", "2b", 0.5, 0.4215, 0.9702], ["Se", "2a", 0, 0.0469, 0.7099], ["Se", "2a", 0, 0.3846, 0.5433], ["Se", "2b", 0.5, 0.1177, 0.4337], ["S", "2a", 0, 0.3075, 0.8651], ["S", "2b", 0.5, 0.1991, 0.1063], ["S", "2b", 0.5, 0.4456, 0.2738]], "relaxed_in": "r²SCAN+rVV10", "starting_structure": "a calculated one from the Materials Project"}, "values": {"host_band_gap_eV": 1.68, "stable_charges": [2, 0], "further_charges_may_be_stable": true, "transition_levels": [{"charges": "+2/0", "above_valence_band_eV": 1.33, "below_conduction_band_eV": 0.35}], "formation_energy_with_fermi_level_at_valence_band_top_eV": {"+2": -1.39, "0": 1.26}, "formation_energy_with_fermi_level_in_mid_gap_eV": 0.29, "growth_for_these_energies": {"favours_the_defect": "most", "chemical_potentials_from_elements_at_0_K_eV": {"Se": -0.73}, "in_equilibrium_with": ["the phases into which the crystal would decompose, in its place", "elemental Bi", "solid Bi₂S₃ from the Materials Project", "solid Bi₂Se₂S (structure by analogy)"]}, "opposite_growth": {"chemical_potentials_from_elements_at_0_K_eV": {"Se": 0.0}, "in_equilibrium_with": ["the phases into which the crystal would decompose, in its place", "elemental Se"], "adds_to_formation_energy_eV": 0.73}}, "ground_state": {"method": "r²SCAN+rVV10", "program": "our DFT code", "energy_above_hull_meV_per_atom": 11, "magnetic_order": "none"}, "notes_on_the_results": {"notes": ["Charges from +2 to 0 were calculated, in a supercell of 60 atoms whose images lie 11.3 Å apart. There, at one mean-value k-point, away from Γ, VASP relaxed eight defect structures with PBEsol, and then, with r²SCAN+rVV10, the best at each charge that the defect held. A relaxation stops, often at its first step in the second functional, once it is predicted to gain under 4 meV more in the first or 8 meV in the second, and that gain is counted. One that runs out of steps may have up to 50 meV left. The size correction (after Kumagai and Oba) uses a static permittivity of 20 to 107 by axis. Of three sites it is on the one that is lowest at a charge of +2, by 0.36 and 0.40 eV in PBEsol. Its other charges were started only there, and on another site its levels may differ.", "Aligned by the mean electrostatic potential, HSE06's valence-band top lies 0.23 eV below r²SCAN+rVV10's, and its conduction-band bottom 0.08 eV above r²SCAN+rVV10's, whose gap is 1.38 eV with the supercell's settings. These values leave out spin–orbit coupling, which narrows the ground state's gap by 0.51 eV. Unless it is said below, a deep level stays put while those edges move, so its depth changes by that edge's shift.", "The level (+2/0) takes more than one electron at once (negative U), and there the charge +1 lies 0.35 eV higher by a hydrogen-like estimate.", "At a charge of +2, its 4 nearest Bi (at first 2.84 to 3.39 Å away) move by 0.1 to 0.4 Å outwards, and its nearest S (at first 3.45 Å away) moves about 0.15 Å inwards. At a charge of 0, its 4 nearest Bi (at first 2.84 to 3.39 Å away) move by up to 0.3 Å outwards and 0.4 Å inwards, and its nearest S (at first 3.45 Å away) moves about 0.05 Å inwards.", "These energies put the crystal 11 meV per atom above its competing phases of other formulas, which is within the functional's error, so it is taken as level with them, which narrows the chemical potentials' range or fixes them.", "No run was made at a negative charge, since the search stops where PBEsol shows no level of the defect's own for more electrons, so such a state isn't ruled out.", "With the Fermi level at the valence-band top, S on Se's site and a distant vacancy of S together cost 0.9 eV less, so there this vacancy may turn into such a pair. A separate search, for the crystal's doping limits, found this defect lower, with a formation energy at the valence-band top of 4.16 eV at a charge of −2, though perhaps on another site. So a stable charge or a level may be missing or wrong here.", "With the Fermi level less than 0.70 eV above the valence-band top its energy is below zero, so it would form until it had pushed the Fermi level back."]}, "run_times": {"this_property": ["Our DFT code, r²SCAN single point, 2 runs (20 atoms): 25 s (20 k-points) and 49 s (84 k-points) on 4 vCPUs (AMD EPYC).", "Our DFT code, r²SCAN single point with band energies, 2 runs (20 atoms, 20 k-points): 19 s (bands at 18 k-points) and 28 s (bands at 59 k-points) on 16 vCPUs (AMD EPYC).", "Our DFT code, r²SCAN single point with band energies, 2 runs (20 atoms): 31 s (20 k-points, bands at 7 k-points) and 41 s (63 k-points, bands at 4 k-points) on 4 vCPUs (AMD EPYC).", "Our DFT code, HSE06 single point with band energies (20 atoms, 32 k-points, bands at 3 k-points): 3.5 min on 32 vCPUs (AMD EPYC).", "Our DFT code, r²SCAN DFPT Γ-point phonons, permittivity and Born charges with their ground state (20 atoms, 40 k-points, further k-points of its own for the field's response): 5.7 min on 16 vCPUs (AMD EPYC).", "pydefect, finite-size charge corrections, 7 runs: 2 to 4 s each on 4 vCPUs (AMD EPYC), summing to 22 s.", "Its runs, timed or not, include those on the perfect crystal, and any on an element, but not those behind its hull of competing phases."]}}